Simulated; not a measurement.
{"formula": "YCu2", "space_group": "Imma", "property": "pair of antisites", "of": {"defect": "Cu and Y on each other's sites", "charge": 0}, "method": {"name": "r²SCAN supercell, relaxed in a fixed cell", "program": "dft", "known_error": "It wasn't checked against measurement; in our tests larger cells changed it by up to 0.52 eV, and may change it by more where the two atoms aren't neighbours or leave their sites."}, "notes": ["Two nearby atoms of unlike elements, from among Cu and Y, were exchanged in a supercell of 48 atoms that repeats every 10.0 Å, and all atoms were relaxed in the fixed cell."], "caution": "The crystal's structure or ground state is in some doubt; see the notes after the results.", "values": {"energy_to_exchange_two_nearby_atoms_eV": 2.86}, "structure": {"cell": {"a": 4.257, "b": 6.857, "c": 7.256}, "sites": [["Y", "4e", 0, 0.25, 0.0429], ["Cu", "8h", 0, 0.0522, 0.665]], "relaxed_in": "r²SCAN", "starting_structure": "a measured one from the Crystallography Open Database"}, "ground_state": {"method": "r²SCAN", "program": "dft", "energy_above_hull_meV_per_atom": 0, "magnetic_order": "none"}, "notes_on_the_results": {"notes": ["The cheapest pair that stays exchanged is Cu–Y (5.19 Å), whose exchange takes 2.86 eV.", "The mean distance to the atoms that were nearest to each site goes from 2.53 to 2.96 Å with Y on Cu's site (4 Cu, which end at 2.76 to 3.07 Å) and from 3.02 to 3.01 Å with Cu on Y's site (12 Cu, which end at 2.39 to 4.00 Å). Those atoms are each site's nearest before the swap, and needn't be so afterwards. The distances that shorten by 0.4 Å or more, to under 3.6 Å, are 1 Cu–Y from 3.66 to 2.83 Å, 1 Cu–Cu from 3.10 to 2.39 Å, 1 Cu–Y from 3.68 to 2.94 Å, 1 Cu–Cu from 2.94 to 2.45 Å, 2 Cu–Cu from 4.16 to 2.53 Å, 2 Cu–Cu from 3.10 to 2.52 Å and 5 more, which may include new bonds. In all, 2 Cu and 1 Y move by 1.0 to 1.9 Å.", "One Y lies 5.4 Å away, about as far as the supercell reaches, yet its bond to one Cu, which is 4.2 Å from the defect, goes from 3.10 to 3.29 Å. So the distortion may be that of the defect and its copies together, and a lone one's may differ. A learned potential (PET-OMat) gave DFT its first guesses, and found no other low minimum by pushing the atoms around this pair, leaving aside any in which it goes back. Also relaxed: Cu–Y (5.31 Å), 0.10 eV higher; Cu–Y (5.23 Å), 0.46 eV higher; Cu–Y (4.71 Å), 0.83 eV higher. Part of that comparison is only on the relaxation's coarser k-points. Cu–Y (2.94 Å), Cu–Y (2.96 Å), Cu–Y (3.10 Å) and Cu–Y (3.06 Å) don't count, since on relaxing one of the two atoms goes back to its own site. But the exchange of Cu–Y (2.94 Å) then leaves another defect, with an atom of Cu 2.2 Å from the nearest Cu site. That takes only about 1.6 eV, on the relaxation's k-points and with no further check, so the crystal may disorder more easily than its swap suggests.", "The remaining notes are on the crystal's structure and ground state.", "Learned potentials relaxed some other structures of this formula and put them higher, and DFT didn't calculate them, so one may still be lower."]}, "run_times": {"this_property": ["The learned potential PET-OMat, relaxations of a supercell with an antisite pair, 2 runs (48 atoms, 4 defect positions): 55 to 69 s each on 16 vCPUs (AMD EPYC).", "r²SCAN relaxation in a fixed cell, 10 runs (48 atoms, 16 k-points): from 30 s (5 steps) to 6.4 min (18 steps) on 16 vCPUs, summing to 24 min.", "r²SCAN single point, 20 runs (48 atoms): from 40 s (16 k-points, spin-polarised) to 8.3 min (6×6×6 k-mesh) on 16 vCPUs, summing to 59 min.", "r²SCAN single point, 2 runs (6 atoms): 9 s (128 k-points) and 2.3 min (1,728 k-points) on 4 vCPUs.", "Together these used 23 vCPU-hours.", "Its runs, timed or not, include those on the perfect crystal."]}}